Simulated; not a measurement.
{"formula": "Ag3NSeO3", "space_group": "R3c", "property": "Seebeck coefficient against doping and temperature", "of": {"carriers": "electrons"}, "method": {"name": "Boltzmann equation at a constant relaxation time, on HSE06's bands with spin–orbit coupling, as our own script fitted them to its levels and r²SCAN's", "program": "The DFT code and BoltzTraP2 26.3.1", "known_error": "In our tests on 16 doped crystals with gaps under 1 eV in r²SCAN, it missed 66 measured coefficients by 20 μV/K in the median, and nine in ten by under 70."}, "notes": ["BoltzTraP2 interpolated the bands from 135 k-points that symmetry leaves distinct, and misses further points near the edges by about 1 meV.", "Each mass is that of one parabolic band with as many electrons and the same conductivity or Seebeck coefficient.", "The values without an axis are for grains of all orientations side by side.", "While one sign of carrier conducts, the coefficient depends on how the relaxation time changes with energy, and not on its length. The second set of values has scattering in proportion to the density of states, which in doped crystals missed measurements by more, nearly always falling short, and sometimes had the wrong sign.", "The highest power factor is sought among the dopings of 10¹⁷ to 10²¹ per cm³ that give the coefficient the carriers' own sign, and leave the Fermi level within 0.5 eV of the gap.", "Doping only moves the Fermi level in the static crystal's bands, which is crude at 10²¹ per cm³. Phonon drag and polarons are left out, and whether the crystal can be so doped or so heated isn't calculated.", "The remaining notes are on the crystal's structure and ground state.", "r²SCAN puts Cu's and Ag's filled d levels too high, so such a compound's gap is typically 0.8 to 1.5 eV too narrow, and can close."], "caution": "Some of these results are doubtful; see the notes after them.", "structure": {"cell": {"a": 8.462, "c": 11.555}, "sites": [["Ag", "18b", 0.0609, 0.2614, 0], ["N", "6a", 0, 0, 0.068], ["Se", "6a", 0, 0, 0.2174], ["O", "18b", 0.0733, 0.2086, 0.2726]], "relaxed_in": "r²SCAN", "starting_structure": "a measured one from the Crystallography Open Database"}, "values": {"net_doping_per_cm3": [1e+18, 1e+19, 1e+20, 1e+21], "seebeck_coefficient_microvolt_per_K": {"300 K": [-387, -198, -60, null], "600 K": [-477, -282, -112, null], "900 K": [-530, -334, -152, null]}, "seebeck_coefficient_with_scattering_by_density_of_states_microvolt_per_K": {"300 K": [-338, -156, -38, null], "600 K": [-429, -236, -77, null], "900 K": [-480, -285, -110, null]}, "seebeck_coefficient_by_axis_microvolt_per_K": {"a": {"300 K": [-387, -198, -60, null], "600 K": [-477, -282, -111, null], "900 K": [-530, -333, -152, null]}, "c": {"300 K": [-388, -199, -61, null], "600 K": [-479, -284, -114, null], "900 K": [-532, -336, -155, null]}}, "conductivity_over_relaxation_time_1e18_per_ohm_m_s": {"300 K": [0.064, 0.63, 6.1, null], "600 K": [0.062, 0.62, 6.0, null], "900 K": [0.06, 0.6, 5.8, null]}, "conductivity_over_relaxation_time_by_axis_1e18_per_ohm_m_s": {"a": {"300 K": [0.068, 0.68, 6.5, null], "600 K": [0.066, 0.66, 6.4, null], "900 K": [0.064, 0.64, 6.2, null]}, "c": {"300 K": [0.054, 0.54, 5.3, null], "600 K": [0.053, 0.53, 5.2, null], "900 K": [0.052, 0.52, 5.1, null]}}, "fermi_level_above_the_conduction_band_bottom_eV": {"300 K": [-0.05, 0.02, 0.17, null], "600 K": [-0.16, -0.03, 0.16, null], "900 K": [-0.28, -0.1, 0.14, null]}, "conductivity_mass_in_electron_masses": {"300 K": [0.44, 0.45, 0.46, null], "600 K": [0.45, 0.46, 0.47, null], "900 K": [0.47, 0.47, 0.48, null]}, "seebeck_mass_in_electron_masses": {"300 K": [0.44, 0.44, 0.44, null], "600 K": [0.44, 0.44, 0.45, null], "900 K": [0.44, 0.44, 0.45, null]}, "highest_power_factor_over_relaxation_time_1e10_W_per_m_K2_s": {"300 K": 2.8, "600 K": 7.6, "900 K": 14}, "doping_at_that_power_factor_per_cm3": {"300 K": 3e+19, "600 K": 7e+19, "900 K": 1e+20}, "seebeck_coefficient_at_that_power_factor_microvolt_per_K": {"300 K": -128, "600 K": -134, "900 K": -135}, "gap_of_these_bands_eV": 1.84}, "ground_state": {"method": "r²SCAN", "program": "dft", "energy_above_hull_meV_per_atom": 327, "magnetic_order": "none"}, "notes_on_the_results": {"notes": ["The bands are r²SCAN's, corrected by a fit to HSE06's own levels at 36 k-points. Near the edges the fit misses a point that is left out of it by about 1 meV, on average.", "The bands have a gap of 1.84 eV, against a gap of 0.93 eV in r²SCAN with spin–orbit coupling.", "Within 0.3 eV of their bottom, the conduction bands have minima at Γ (one valley).", "A null Seebeck coefficient at one doping is where the Fermi level would lie over 0.5 eV beyond the gap, which wasn't calculated."]}, "run_times": {"this_property": ["r²SCAN+SOC single point with band energies, 7 runs (16 atoms, 108 k-points): from 23 s (bands at 6 k-points) to 54 s (bands at 61 k-points) on 16 vCPUs (AMD EPYC), summing to 4.0 min.", "Gaussian-process model of a hybrid's correction to the bands, 3 runs: 1 to 2 s each on 4 vCPUs (AMD EPYC), summing to 4 s.", "HSE06+SOC single point with band energies, 5 runs (16 atoms, 3×3×3 k-mesh, bands at 6 k-points, light settings): 2.0 to 2.8 min each on 32 vCPUs (AMD EPYC), summing to 12 min.", "BoltzTraP2, band interpolation and Boltzmann transport (16 atoms, 14 bands, 135 irreducible k-points): 4 s on 4 vCPUs (AMD EPYC).", "BoltzTraP2, band interpolation and search for valleys (16 atoms, 14 bands, 135 irreducible k-points): 3 s on 4 vCPUs (AMD EPYC).", "Together these used 7.5 vCPU-hours."]}}